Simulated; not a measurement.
{"formula": "SrTiO3", "space_group": "P6_3/mmc", "property": "lattice thermal conductivity", "of": {"temperature_K": 300}, "method": {"name": "harmonic phonons by finite displacements in r²SCAN", "program": "Our DFT code for the forces and phonopy 4.13 for the interpolation, with our own scripts for the force constants and sums", "known_error": "In our tests of r²SCAN, 11 of 136 crystals with a measured structure had an imaginary mode, and in 7 crystals whose lowest mode was at 20i to 73i cm⁻¹, VASP's lay within 9 cm⁻¹ of it."}, "notes": ["The remaining notes are on the crystal's structure and ground state.", "The gap in r²SCAN is typically 20 to 30% too narrow, by our tests."], "caution": "Some of these results are doubtful; see the notes after them.", "structure": {"cell": {"a": 5.576, "c": 13.743}, "sites": [["Sr", "2b", 0, 0, 0.25], ["Sr", "4f", "1/3", "2/3", 0.1037], ["Ti", "2a", 0, 0, 0], ["Ti", "4f", "1/3", "2/3", 0.6532], ["O", "6h", 0.5112, 0.0224, 0.25], ["O", "12k", 0.1644, 0.3288, 0.582]], "relaxed_in": "r²SCAN", "starting_structure": "a calculated one from the Materials Project"}, "values": {"conductivity_W_per_m_K": null}, "ground_state": {"method": "r²SCAN", "program": "our DFT code", "energy_above_hull_meV_per_atom": 47, "magnetic_order": "none"}, "notes_on_the_results": {"notes": ["No conductivity was calculated, since the Boltzmann equation needs every phonon to be real.", "There are imaginary modes at 4 of the 4 wavevectors that were calculated. The lowest calculated mode is 93i cm⁻¹ at Γ. It has 100% of its kinetic energy on O, and moves the atoms mostly perpendicular to c. O moves furthest. So the crystal would distort at 0 K, unless zero-point motion prevents it. Heat can make such a structure stable, which harmonic phonons can't show.", "The remaining notes are on the crystal's structure and ground state.", "The crystal lies 47 meV per atom above another structure of this formula, one from the Materials Project in space group I4/mcm."]}, "run_times": {"this_property": ["Our DFT code, r²SCAN single point (30 atoms, 144 k-points): 50 s on 4 vCPUs (AMD EPYC).", "Our DFT code, r²SCAN single point, 49 runs: from 41 s (30 atoms, 144 k-points) to 2.7 min (60 atoms, 72 k-points) on 16 vCPUs (AMD EPYC), summing to 88 min.", "Our DFT code, r²SCAN DFPT permittivity and Born charges with their ground state (30 atoms, 50 k-points, further k-points of its own for the field's response): 77 s on 16 vCPUs (AMD EPYC).", "phonopy, phonon spectrum and thermal properties from given force constants (30 atoms): 8 s on 4 vCPUs (AMD EPYC).", "phonopy, phonon density of states from given force constants (30 atoms): 3 s on 4 vCPUs (AMD EPYC).", "Together these used 24 vCPU-hours."]}}